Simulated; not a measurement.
{"material": "amorphous La₀.₆Si₀.₄O₁.₇ on GaN", "family": "amorphous insulators on GaN and silicon carbide", "design": {"channel": "GaN", "host": "La", "guest": "Si", "share": 0.4, "nitrogen": 0}, "what": "one cell of amorphous La₀.₆Si₀.₄O₁.₇", "formula": "La22O63Si15", "method": "Quenched from the melt with the learned potential PET-MAD, which also gave the vibrations, and relaxed with its cell in r²SCAN (our DFT code). The gap with vibrations is from one snapshot, so its difference from the gap at rest is noisy. A gap is at Γ. It passes over one filled level for every 20 anions, and up to as many empty ones that are spread over fewer than ten atoms. The optical permittivity is from r²SCAN in VASP.", "check_against_measurements": {"summary": "Barriers for holes were compared with 18 photoemission values from three groups, mostly of simple oxides on GaN. A change of insulator within one group's values was 0.63 eV off, against 1.03 eV for predicting no change, but among the metal oxides alone it was hardly better than predicting no change. Barriers for electrons failed the same check (1.6 eV off, no better than no change), and oxynitrides, the interface's own dipole and the other properties are unchecked.", "properties": {"barrier for holes": {"bar": "missed, with an error in a change of 0.63 eV, where 0.5 was allowed and predicting no change gives 1.03", "least_change_taken_as_resolved": "0.65 eV"}}, "failed": {"barrier for electrons": "an error in a change of 1.63 eV, against a bar of 0.50 and 1.60 for predicting no change"}}, "known_limit": "Against 12 measured cases on GaN and SiC, ten of this method's conduction edges were within about 0.8 eV, as often high as low. MgO's was about 3 eV too low, and that of an oxide of Al and Ti 1.5 eV too high. So a change in the barrier for electrons between insulators was no better than predicting none.", "caveats": ["By our own rule, a cell is partly crystallised if its cations' strongest Bragg peak is over half a perfect crystal's. Glassy ones have 0.15 to 0.4 of it, and some lie between.", "The hybrid's gaps of these glasses can miss those of real films by about 2 eV either way. Silica's is 9.9 eV against a measured 8.9 (Afanas'ev and Stesmans, 2000), and MgO's barriers on GaN are 2.3 eV for holes and 0.1 for electrons, against a measured 1.2 and 2.8 (Supardan and colleagues, 2019)."], "quench_ps": 13.8, "partly_crystallised": false, "density_g_cm3": 4.961, "optical_permittivity_zz": 3.379, "gap_ev": {"r2scan": 4.387, "hse06": 5.521, "dielectric_dependent_pbe0": 6.681, "dielectric_dependent_pbe0_with_vibrations": 6.58}, "cations": {"La": {"anions_around": 7.273, "median_bond_angstrom": 2.529}, "Si": {"anions_around": 4.0, "median_bond_angstrom": 1.631}}, "largest_force_left_ev_angstrom": 0.052, "structure_from_learned_potential": {"lattice_angstrom": [[11.427, 0.0, 0.0], [0.0, 11.427, 0.0], [0.0, 0.0, 11.427]], "sites_fractional": [["O", 0.8519, 0.071, 0.624], ["Si", 0.6267, 0.9555, 0.2507], ["O", 0.567, 0.2965, 0.3857], ["O", 0.9931, 0.1183, 0.4386], ["La", 0.1081, 0.3618, 0.2884], ["Si", 0.3926, 0.5616, 0.1286], ["O", 0.9204, 0.82, 0.2088], ["La", 0.7582, 0.4745, 0.7151], ["O", 0.3504, 0.876, 0.9027], ["O", 0.6226, 0.5597, 0.8608], ["La", 0.2828, 0.1492, 0.5444], ["O", 0.4171, 0.9939, 0.6594], ["O", 0.7701, 0.5373, 0.5019], ["O", 0.7117, 0.0448, 0.3214], ["O", 0.8485, 0.2924, 0.7588], ["La", 0.5689, 0.3912, 0.9969], ["La", 0.742, 0.3861, 0.3412], ["La", 0.2487, 0.8763, 0.7321], ["O", 0.551, 0.4565, 0.6333], ["La", 0.9132, 0.8537, 0.6401], ["O", 0.0499, 0.7764, 0.7639], ["O", 0.9615, 0.6754, 0.5064], ["Si", 0.7805, 0.2487, 0.0955], ["La", 0.4443, 0.2178, 0.2332], ["O", 0.7124, 0.8957, 0.1493], ["O", 0.9925, 0.8974, 0.4196], ["O", 0.4245, 0.236, 0.0257], ["O", 0.4323, 0.0826, 0.4063], ["O", 0.111, 0.9882, 0.5996], ["Si", 0.5179, 0.3264, 0.6885], ["Si", 0.9132, 0.5405, 0.5045], ["O", 0.9511, 0.4801, 0.6256], ["La", 0.7772, 0.1039, 0.8255], ["O", 0.878, 0.5764, 0.8512], ["O", 0.5146, 0.7827, 0.7163], ["O", 0.8733, 0.3012, 0.1918], ["O", 0.4129, 0.4463, 0.2089], ["O", 0.958, 0.473, 0.3879], ["O", 0.2361, 0.1513, 0.78], ["Si", 0.1578, 0.0844, 0.1212], ["La", 0.4317, 0.5875, 0.7689], ["La", 0.0042, 0.8287, 0.9577], ["La", 0.2694, 0.341, 0.9113], ["O", 0.1703, 0.4259, 0.0852], ["O", 0.0017, 0.151, 0.8266], ["O", 0.0903, 0.1727, 0.2085], ["Si", 0.9123, 0.1748, 0.5468], ["O", 0.6312, 0.932, 0.5913], ["La", 0.0654, 0.7141, 0.3413], ["Si", 0.0781, 0.9995, 0.4631], ["O", 0.8097, 0.2481, 0.484], ["O", 0.7244, 0.6975, 0.2563], ["O", 0.0429, 0.5755, 0.187], ["O", 0.4638, 0.3561, 0.8153], ["O", 0.5883, 0.5538, 0.3542], ["O", 0.6269, 0.2365, 0.6983], ["O", 0.0717, 0.9718, 0.1109], ["Si", 0.2872, 0.6689, 0.5069], ["La", 0.696, 0.7535, 0.8556], ["O", 0.8466, 0.9037, 0.8391], ["O", 0.4256, 0.2762, 0.5935], ["O", 0.4008, 0.5259, 0.9922], ["La", 0.4214, 0.4406, 0.4379], ["O", 0.5671, 0.8617, 0.3401], ["O", 0.6863, 0.5067, 0.1472], ["Si", 0.6189, 0.6029, 0.2263], ["O", 0.8108, 0.7175, 0.0382], ["La", 0.3617, 0.9221, 0.3125], ["Si", 0.5355, 0.9242, 0.6976], ["O", 0.266, 0.4926, 0.783], ["O", 0.4285, 0.6454, 0.5149], ["O", 0.2483, 0.6863, 0.6428], ["O", 0.2661, 0.6298, 0.1497], ["O", 0.6496, 0.2578, 0.1524], ["Si", 0.9877, 0.2783, 0.7556], ["O", 0.7753, 0.3357, 0.9809], ["O", 0.2746, 0.2952, 0.382], ["La", 0.6178, 0.1269, 0.5039], ["O", 0.5926, 0.9751, 0.8217], ["Si", 0.1488, 0.566, 0.0916], ["O", 0.0184, 0.2442, 0.6178], ["O", 0.1215, 0.9654, 0.8694], ["O", 0.0667, 0.3693, 0.8245], ["O", 0.0983, 0.6269, 0.9746], ["O", 0.7544, 0.7176, 0.6683], ["La", 0.9125, 0.0433, 0.2341], ["La", 0.4321, 0.0282, 0.9725], ["Si", 0.1317, 0.103, 0.8613], ["La", 0.0848, 0.5734, 0.7518], ["O", 0.5201, 0.0126, 0.1743], ["La", 0.6258, 0.7199, 0.5065], ["O", 0.8185, 0.1181, 0.054], ["O", 0.2258, 0.5591, 0.4392], ["O", 0.501, 0.6546, 0.1614], ["O", 0.1957, 0.0222, 0.3912], ["O", 0.2919, 0.0507, 0.1538], ["La", 0.8832, 0.5118, 0.0278], ["O", 0.252, 0.7835, 0.4289], ["Si", 0.7945, 0.7799, 0.1635], ["O", 0.1668, 0.1523, 0.9927]]}, "structure_after_r2scan": {"lattice_angstrom": [[11.452, 0.13, -0.187], [0.13, 11.558, 0.133], [-0.187, 0.133, 11.348]], "sites_fractional": [["O", 0.8487, 0.0703, 0.6199], ["Si", 0.6297, 0.9564, 0.2528], ["O", 0.5661, 0.2992, 0.387], ["O", 0.9918, 0.1092, 0.4379], ["La", 0.0945, 0.3527, 0.281], ["Si", 0.3942, 0.5642, 0.1222], ["O", 0.921, 0.8126, 0.2085], ["La", 0.7588, 0.4767, 0.717], ["O", 0.3494, 0.8862, 0.9174], ["O", 0.6232, 0.5631, 0.8584], ["La", 0.2858, 0.1501, 0.5498], ["O", 0.4061, 0.9955, 0.6655], ["O", 0.7691, 0.5402, 0.5006], ["O", 0.718, 0.0374, 0.327], ["O", 0.8456, 0.2917, 0.7516], ["La", 0.5661, 0.3948, 0.0028], ["La", 0.7379, 0.3886, 0.3379], ["La", 0.2496, 0.8742, 0.7423], ["O", 0.5553, 0.45, 0.6334], ["La", 0.9155, 0.8545, 0.6402], ["O", 0.052, 0.7744, 0.7672], ["O", 0.9633, 0.6722, 0.5138], ["Si", 0.7869, 0.2575, 0.094], ["La", 0.4373, 0.2217, 0.2362], ["O", 0.7137, 0.8994, 0.15], ["O", 0.0045, 0.8927, 0.4127], ["O", 0.4243, 0.2386, 0.0282], ["O", 0.4354, 0.0865, 0.4134], ["O", 0.1084, 0.9795, 0.6053], ["Si", 0.5183, 0.3227, 0.6893], ["Si", 0.9117, 0.5406, 0.5051], ["O", 0.9506, 0.4739, 0.6267], ["La", 0.7786, 0.1042, 0.8251], ["O", 0.8775, 0.5787, 0.8497], ["O", 0.5078, 0.7871, 0.7254], ["O", 0.8808, 0.3219, 0.1829], ["O", 0.4259, 0.4477, 0.2006], ["O", 0.9571, 0.4811, 0.3865], ["O", 0.2333, 0.1486, 0.7836], ["Si", 0.1548, 0.0796, 0.1237], ["La", 0.4331, 0.5822, 0.7628], ["La", 0.0069, 0.8249, 0.9594], ["La", 0.2681, 0.3381, 0.9071], ["O", 0.1733, 0.4189, 0.0845], ["O", 0.9992, 0.1519, 0.825], ["O", 0.0816, 0.1628, 0.2087], ["Si", 0.913, 0.1692, 0.5418], ["O", 0.6191, 0.9344, 0.5932], ["La", 0.0675, 0.7004, 0.3452], ["Si", 0.0831, 0.9934, 0.4658], ["O", 0.812, 0.2459, 0.4738], ["O", 0.7215, 0.6999, 0.2553], ["O", 0.0454, 0.5674, 0.1851], ["O", 0.4689, 0.3531, 0.8169], ["O", 0.5853, 0.5584, 0.3521], ["O", 0.6218, 0.2244, 0.698], ["O", 0.0765, 0.9641, 0.1139], ["Si", 0.2912, 0.6727, 0.5099], ["La", 0.6958, 0.755, 0.8494], ["O", 0.8488, 0.904, 0.8371], ["O", 0.4175, 0.2852, 0.5948], ["O", 0.3994, 0.5316, 0.9849], ["La", 0.4201, 0.4432, 0.4343], ["O", 0.5704, 0.8617, 0.3398], ["O", 0.6848, 0.5134, 0.1467], ["Si", 0.6163, 0.608, 0.224], ["O", 0.8065, 0.7198, 0.0374], ["La", 0.3643, 0.9287, 0.3194], ["Si", 0.5289, 0.9267, 0.701], ["O", 0.2655, 0.4903, 0.7789], ["O", 0.4319, 0.6431, 0.522], ["O", 0.252, 0.6926, 0.6445], ["O", 0.2651, 0.6223, 0.1485], ["O", 0.661, 0.265, 0.1581], ["Si", 0.9851, 0.2781, 0.7496], ["O", 0.7699, 0.3416, 0.9748], ["O", 0.2743, 0.3003, 0.3705], ["La", 0.6255, 0.1263, 0.5024], ["O", 0.592, 0.9762, 0.8239], ["Si", 0.1494, 0.5576, 0.0903], ["O", 0.0161, 0.2394, 0.6137], ["O", 0.117, 0.9645, 0.8701], ["O", 0.0667, 0.3656, 0.8178], ["O", 0.0973, 0.6211, 0.9715], ["O", 0.7541, 0.7223, 0.6626], ["La", 0.9138, 0.0291, 0.235], ["La", 0.4366, 0.0335, 0.9747], ["Si", 0.1295, 0.1006, 0.8627], ["La", 0.084, 0.5729, 0.7481], ["O", 0.5223, 0.021, 0.1791], ["La", 0.6249, 0.7203, 0.5018], ["O", 0.8244, 0.1274, 0.0567], ["O", 0.2278, 0.564, 0.4472], ["O", 0.4974, 0.6599, 0.1549], ["O", 0.2015, 0.0248, 0.4028], ["O", 0.2909, 0.0544, 0.1618], ["La", 0.8778, 0.515, 0.0307], ["O", 0.2564, 0.7829, 0.4223], ["Si", 0.7926, 0.7797, 0.1631], ["O", 0.1632, 0.149, 0.9947]]}, "run_times": ["r²SCAN and HSE06 on the channel's crystal in our DFT code (4 atoms): 11 s on 16 vCPUs (Intel Xeon).", "melt, quench and vibrations of the glass with PET-MAD, 6 runs (100 atoms): 1,531 to 2,599 s each on 4 vCPUs (AMD EPYC).", "r²SCAN relaxation of the glass in our DFT code, 6 runs (100 atoms): 172 to 604 s each on 16 vCPUs (AMD EPYC, Intel Xeon).", "levels of the glass in our DFT code, once with HSE06 and twice with dielectric-dependent PBE0, 6 runs (100 atoms): 292 to 605 s each on 16 vCPUs (AMD EPYC, Intel Xeon).", "melt and quench of the insulator on the channel with PET-MAD, 10 runs (285 atoms): 724 to 1,860 s each on 16 vCPUs (AMD EPYC, Intel Xeon).", "r²SCAN relaxation of the stack in our DFT code, 10 runs (375 atoms): 488 to 1,026 s each on 16 vCPUs (AMD EPYC, Intel Xeon)."]}